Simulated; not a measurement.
{"step": "SiClI2* → SiI2* + Cl*", "face": "CoSi₂(111)", "about": "Part of a network of reactions for the thermal atomic layer deposition of CoSi2 on itself. The slab was cut from the crystal at rev-vdW-DF2's lattice (a = 5.349 Å), and is 10.7 Å thick, with its lowest 50% of atoms held and Si outermost. In rev-vdW-DF2 it had the lowest surface energy of 18 endings of 9 low-index faces that aren't polar, each in its smallest cell, at chemical potentials midway between those of the film's equilibria with its two neighbouring solids. In rev-vdW-DF2's tests of this slab with Cl, CO and an adatom, a finer k-mesh than the energies' moved an energy of adsorption by up to 0.02 eV (1.6%), a wider cell (where the site was the same) by 0.01 eV (1.2%), and more held layers by 0.09 eV (7.5%), where the percentages are of those energies' mean size.", "method": "Plane-wave PAW DFT in our DFT code. rev-vdW-DF2 made the structures and vibrations, from starts that learned potentials proposed, and r²SCAN+rVV10, optB88-vdW and RPBE are single points on those structures. optB88-vdW is close kin to rev-vdW-DF2, so their agreement shows little, and RPBE has no dispersion, so it binds large fragments too weakly. A star marks what is adsorbed. Each fragment is alone in its cell on a clean face, where a film that grows is crowded and rough. Energies are electronic, with no zero-point energy unless they say so. The slab is Co36Si72, with its lowest 54 atoms held, in a cell of 1.12 nm² by 27.5 Å, with a dipole correction. Its k-mesh is 2×2 shifted for structures and 3×3 shifted for energies, which are extrapolated from a Gaussian smearing of 0.2 eV. Each energy had a search for lower electronic states. rev-vdW-DF2's also tested for a magnet, and the other methods have spin only where it found one. Wavenumbers are with the slab held still, so by the reduced mass the stretch of a bond to one of its atoms is too low, by up to about half where that atom is much the lighter. Reactants and products are each at their lowest found, and apart, from runs that aren't among those timed here. Atoms count as bonded within 1.22 times the sum of their covalent radii plus 0.1 Å, and hollows of different stacking aren't told apart.", "search": "The learned potential PET-MAD began 18 scans and 40 guesses with the bonds half made, and refined the lowest, which it also tried at 24 other places. Another learned potential climbed from 32 copies of the lowest tops. DFT tried 2 of the lowest paths, and a lower one may exist. Moves between sites and conformers are taken to be faster than the step. One calculator jumped between all these structures, which is the likely cause of any warning on its trajectory's energy.", "known_errors": ["Against 15 barriers of small molecules on Ru, Rh, Ir and NiAl, derived from measurements (three are those of functionals that match molecular beams, one of them RPBE), the mean absolute error was 0.41 eV (46% of the mean size) in rev-vdW-DF2, 0.50 (55%) in r²SCAN+rVV10, 0.35 (39%) in optB88-vdW and 0.16 (18%) in RPBE. On average rev-vdW-DF2 put the 7 from the gas 0.56 eV (77%) too low, the 5 splittings on the surface 0.29 eV (31%) too low and the 3 recombinations 0.28 eV (22%) too high. In rev-vdW-DF2, 29 differences between them of over 0.2 eV (0.87 on average) were 58% off, and 86% had the right sign. So rev-vdW-DF2 missed our pass mark (0.2 eV and 25%, with differences under 50% off and 85% right in sign). RPBE met it. Trends between faces are barely tested. No measured case had a halogen, a precursor or a large ligand, or was on Mo or a silicide.", "A random 162 steps were searched again on PET-MAD alone, about three times as hard and from another seed. In rev-vdW-DF2 its top was over 0.1 eV lower (about 14% of a typical barrier) in 24, and that much higher in 11. Only 10 of the lower ones were converged saddles that lead to the products, and those were at most 0.5 eV lower.", "As a test of the program alone, VASP made r²SCAN+rVV10 single points on the same structures for 1099 steps of smaller fragments without spin. Its barriers differed from our DFT code's by a mean 0.004 eV (0.6% of their mean size), and by at most 0.03."], "outcome": "The top is a saddle that was converged on DFT's forces, with a negative curvature along its mode. DFT relaxations from its two sides gave the structures before and after it. Those could stop at 0.05 eV/Å, so either may be a shelf and no true minimum.", "top_above_the_reactants_eV": {"rev-vdW-DF2": 0.3, "r²SCAN+rVV10": 0.28, "optB88-vdW": 0.3, "RPBE": 0.31, "range": "0.03 eV, 10% of their mean size (0.02 eV without RPBE)"}, "reaction_energy_eV": {"rev-vdW-DF2": -0.02, "r²SCAN+rVV10": -0.19, "optB88-vdW": 0.02, "RPBE": -0.03, "range": "0.21 eV, of values near zero (0.21 eV without RPBE)", "signs": "too near zero to tell"}, "rates": {"about": "By transition-state theory, at kT/h over the highest in free energy of the top and the two sides, with no tunnelling, diffusion or count of equivalent paths. Where two fragments meet, a constant is per site, and is to be multiplied by both coverages. The adsorbate's atoms vibrate harmonically on a rigid slab, with imaginary modes and those under 50 cm⁻¹ raised to that, which understates the entropy of what is loosely bound.", "°C": [200, 300, 400], "forward": {"rev-vdW-DF2_zero_point_change_to_the_top_eV": -0.01, "rev-vdW-DF2_prefactor_over_the_top_at_300_°C_per_s": "3.6e+12", "log10_rate_constant_per_s": {"rev-vdW-DF2": [9.5, 10.1, 10.4], "r²SCAN+rVV10": [9.7, 10.3, 10.6], "optB88-vdW": [9.5, 10.0, 10.4], "RPBE": [9.4, 10.0, 10.4], "range": [0.3, 0.3, 0.2], "range_without_RPBE": [0.2, 0.3, 0.2]}}, "backward": {"rev-vdW-DF2_zero_point_change_to_the_top_eV": -0.01, "rev-vdW-DF2_prefactor_over_the_top_at_300_°C_per_s": "4.6e+12", "log10_rate_constant_per_s": {"rev-vdW-DF2": [9.4, 10.0, 10.4], "r²SCAN+rVV10": [7.7, 8.6, 9.2], "optB88-vdW": [9.8, 10.3, 10.6], "RPBE": [9.1, 9.7, 10.2], "range": [2.1, 1.7, 1.4], "range_without_RPBE": [2.1, 1.7, 1.4]}}}, "in_rev-vdW-DF2": {"apart": {"SiClI2*": "Si to 1 Co and 2 Si", "Cl*": "Cl to 1 Co and 1 Si", "SiI2*": "Si to 1 Co and 1 Si"}, "along_the_path": {"before": {"eV_against_the_top_on_the_structures_mesh": -0.31, "parting_Cl1–Si2_Å": 2.11, "bonded": "Si to 1 Co and 2 Si; I to 1 Si"}, "top": {"eV_against_the_top_on_the_structures_mesh": 0.0, "parting_Cl1–Si2_Å": 2.8, "bonded": "Cl to 1 Si; Si to 1 Co and 2 Si"}, "after": {"eV_against_the_top_on_the_structures_mesh": -0.3, "parting_Cl1–Si2_Å": 3.57, "bonded": "Cl to 1 Co and 1 Si; Si to 1 Co and 1 Si"}}, "at_the_top": {"bonds_to_the_slab_Å": {"Cl1–Si(s)": [2.21], "Si2–Co(s)": [2.18], "Si2–Si(s)": [2.59, 2.84]}, "own_bonds_Å": {"Si2–I3": 2.49, "Si2–I4": 2.5}, "bader_charge_e": -0.45, "bader_charges_e": {"Cl1": -0.68, "Si2": 0.99, "I3": -0.38, "I4": -0.37}, "work_function_eV": {"clean": 5.15, "with_it": 5.03}, "d_band_centre_of_the_bonded_atoms_when_clean_eV": -1.26, "largest_move_of_a_slab_atom_Å": 0.23, "wavenumbers_cm-1": "80i 18 26 37 62 67 96 108 142 257 337 400", "structure_Å": "Cl1 0.00 0.00 2.22; Si2 -1.77 2.11 1.70; I3 -3.59 1.43 3.26; I4 -0.27 3.48 3.14; Si(s) 0.02 0.59 0.09; Co(s) -1.91 1.75 -0.45; Si(s) -1.98 4.06 0.00"}}, "run_times": ["a search for a fragment's poses with the learned potential PET-MAD (112 atoms): 480 s on 16 vCPUs (AMD EPYC).", "a search for a step's saddles with the learned potential PET-MAD (112 atoms): 2,112 s on 16 vCPUs (Intel Xeon).", "rev-vdW-DF2 search for a saddle and its ends in our DFT code, with the learned potential PET-MAD choosing the steps, 2 runs (112 atoms): 1,037 to 1,244 s each on 16 vCPUs (Intel Xeon).", "rev-vdW-DF2 relaxation of a slab in our DFT code (108 atoms): 32 s on 16 vCPUs (AMD EPYC).", "rev-vdW-DF2 single point on a slab in our DFT code, with a search for lower electronic states, 3 runs (108 to 112 atoms): 19 to 346 s each on 16 vCPUs (AMD EPYC).", "r²SCAN+rVV10 single point on a slab in our DFT code, with a search for lower electronic states, 2 runs (108 to 112 atoms): 115 to 504 s each on 16 vCPUs (AMD EPYC, Intel Xeon).", "optB88-vdW single point on a slab in our DFT code, with a search for lower electronic states, 2 runs (108 to 112 atoms): 45 to 121 s each on 16 vCPUs (AMD EPYC, Intel Xeon).", "RPBE single point on a slab in our DFT code, with a search for lower electronic states, 2 runs (108 to 112 atoms): 34 to 44 s each on 16 vCPUs (AMD EPYC).", "searches for saddles and their ends with a learned potential, and not DFT (112 atoms): 15 s on one shared H100.", "rev-vdW-DF2 force constants of an adsorbate by finite differences in our DFT code (112 atoms): 2,032 s on 16 vCPUs (Intel Xeon)."]}